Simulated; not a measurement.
{"formula": "Y3ScSe6", "space_group": "R-3", "property": "electric field gradients and quadrupole couplings", "method": {"name": "r²SCAN+rVV10", "program": "dft", "known_error": "In our tests on 74 crystals, 83 quadrupole couplings of various elements lay typically 10% from the measured ones, and within 25% four times in five, though small ones can be far off."}, "notes": ["The gradients are for atoms at rest. Vzz is the tensor's principal value of largest size. A coupling is the size of eQVzz/h, for the isotope's tabulated quadrupole moment Q (Stone, IAEA, INDC(NDS)-0833, 2021). A site's number counts its element's sites in the structure's order.", "The remaining notes are on the crystal's structure and ground state.", "The gap in r²SCAN+rVV10 is typically 20 to 30% too narrow, by our tests."], "values": {"sites": {"Y": {"Vzz_1e21_V_per_m2": -4.61, "asymmetry": 0.41}, "Sc1": {"Vzz_1e21_V_per_m2": -0.046, "asymmetry": 0.0, "Vzz_axis": "along c", "isotope": "45Sc", "quadrupole_coupling_size_MHz": 0.243, "highest_NQR_line_MHz": 0.052}, "Sc2": {"Vzz_1e21_V_per_m2": 0.23, "asymmetry": 0.0, "Vzz_axis": "along c", "isotope": "45Sc", "quadrupole_coupling_size_MHz": 1.2, "highest_NQR_line_MHz": 0.257}, "Se1": {"Vzz_1e21_V_per_m2": 1.19, "asymmetry": 0.77}, "Se2": {"Vzz_1e21_V_per_m2": 2.76, "asymmetry": 0.57}}}, "structure": {"cell": {"a": 11.706, "c": 13.979}, "sites": [["Y", "18f", 0.0534, 0.2726, 0.2001], ["Sc", "3a", 0, 0, 0], ["Sc", "3b", 0, 0, 0.5], ["Se", "18f", 0.0176, 0.2027, 0.396], ["Se", "18f", 0.0323, 0.1931, 0.8826]], "relaxed_in": "r²SCAN+rVV10", "starting_structure": "a calculated one from the Alexandria database"}, "ground_state": {"method": "r²SCAN+rVV10", "program": "dft", "energy_above_hull_meV_per_atom": 42, "magnetic_order": "none"}, "run_times": {"this_property": ["r²SCAN+rVV10 single point with electric field gradients (20 atoms, 81 k-points): 13 s on 16 vCPUs (AMD EPYC)."]}}